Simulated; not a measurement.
{"formula": "C10H13BrO4S", "space_group": "P-1", "property": "electric field gradients and quadrupole couplings", "method": {"name": "r²SCAN+rVV10", "program": "dft", "known_error": "In our tests on 74 crystals, 83 quadrupole couplings of various elements lay typically 10% from the measured ones, and within 25% four times in five, though small ones can be far off."}, "notes": ["The gradients are for atoms at rest. Vzz is the tensor's principal value of largest size. A coupling is the size of eQVzz/h, for the isotope's tabulated quadrupole moment Q (Stone, IAEA, INDC(NDS)-0833, 2021). A site's number counts its element's sites in the structure's order.", "Our tests had no ²H. Where water or a CH₃, NH₃ or NH₄ group turns, a measured coupling is an average, and can be far smaller.", "The remaining notes are on the crystal's structure and ground state.", "In a crystal of molecules, the gap in r²SCAN+rVV10 was typically 35 to 45% narrower than by G₀W₀ in our tests."], "caution": "Some of these results are doubtful; see the notes after them.", "values": {"sites": {"C1": {"Vzz_1e21_V_per_m2": 3.28, "asymmetry": 0.98}, "C2": {"Vzz_1e21_V_per_m2": 1.42, "asymmetry": 0.54}, "C3": {"Vzz_1e21_V_per_m2": 0.59, "asymmetry": 0.77}, "C4": {"Vzz_1e21_V_per_m2": 3.86, "asymmetry": 0.46}, "C5": {"Vzz_1e21_V_per_m2": 4.72, "asymmetry": 0.37}, "C6": {"Vzz_1e21_V_per_m2": 3.57, "asymmetry": 0.27}, "C7": {"Vzz_1e21_V_per_m2": 1.19, "asymmetry": 0.24}, "C8": {"Vzz_1e21_V_per_m2": 1.82, "asymmetry": 0.97}, "C9": {"Vzz_1e21_V_per_m2": 2.13, "asymmetry": 0.54}, "C10": {"Vzz_1e21_V_per_m2": -2.22, "asymmetry": 0.59}, "H1": {"Vzz_1e21_V_per_m2": 2.71, "asymmetry": 0.03, "isotope": "2H", "quadrupole_coupling_size_MHz": 0.187, "highest_NQR_line_MHz": 0.142}, "H2": {"Vzz_1e21_V_per_m2": 2.63, "asymmetry": 0.03, "isotope": "2H", "quadrupole_coupling_size_MHz": 0.181, "highest_NQR_line_MHz": 0.138}, "H3": {"Vzz_1e21_V_per_m2": 2.77, "asymmetry": 0.03, "isotope": "2H", "quadrupole_coupling_size_MHz": 0.192, "highest_NQR_line_MHz": 0.145}, "H4": {"Vzz_1e21_V_per_m2": 2.68, "asymmetry": 0.03, "isotope": "2H", "quadrupole_coupling_size_MHz": 0.185, "highest_NQR_line_MHz": 0.14}, "H5": {"Vzz_1e21_V_per_m2": 2.77, "asymmetry": 0.04, "isotope": "2H", "quadrupole_coupling_size_MHz": 0.191, "highest_NQR_line_MHz": 0.145}, "H6": {"Vzz_1e21_V_per_m2": 2.59, "asymmetry": 0.04, "isotope": "2H", "quadrupole_coupling_size_MHz": 0.179, "highest_NQR_line_MHz": 0.136}, "H7": {"Vzz_1e21_V_per_m2": 2.76, "asymmetry": 0.03, "isotope": "2H", "quadrupole_coupling_size_MHz": 0.191, "highest_NQR_line_MHz": 0.144}, "H8": {"Vzz_1e21_V_per_m2": 2.78, "asymmetry": 0.04, "isotope": "2H", "quadrupole_coupling_size_MHz": 0.192, "highest_NQR_line_MHz": 0.146}, "H9": {"Vzz_1e21_V_per_m2": 2.62, "asymmetry": 0.04, "isotope": "2H", "quadrupole_coupling_size_MHz": 0.181, "highest_NQR_line_MHz": 0.138}, "H10": {"Vzz_1e21_V_per_m2": 2.52, "asymmetry": 0.0, "isotope": "2H", "quadrupole_coupling_size_MHz": 0.174, "highest_NQR_line_MHz": 0.131}, "H11": {"Vzz_1e21_V_per_m2": 2.77, "asymmetry": 0.04, "isotope": "2H", "quadrupole_coupling_size_MHz": 0.192, "highest_NQR_line_MHz": 0.146}, "H12": {"Vzz_1e21_V_per_m2": 2.71, "asymmetry": 0.04, "isotope": "2H", "quadrupole_coupling_size_MHz": 0.187, "highest_NQR_line_MHz": 0.143}, "H13": {"Vzz_1e21_V_per_m2": 2.88, "asymmetry": 0.08, "isotope": "2H", "quadrupole_coupling_size_MHz": 0.199, "highest_NQR_line_MHz": 0.153}, "O1": {"Vzz_1e21_V_per_m2": 12.0, "asymmetry": 0.14, "isotope": "17O", "quadrupole_coupling_size_MHz": 7.4, "highest_NQR_line_MHz": 2.21}, "O2": {"Vzz_1e21_V_per_m2": 16.1, "asymmetry": 0.35, "isotope": "17O", "quadrupole_coupling_size_MHz": 9.98, "highest_NQR_line_MHz": 2.93}, "O3": {"Vzz_1e21_V_per_m2": -15.0, "asymmetry": 0.05, "isotope": "17O", "quadrupole_coupling_size_MHz": 9.27, "highest_NQR_line_MHz": 2.78}, "O4": {"Vzz_1e21_V_per_m2": 11.9, "asymmetry": 0.14, "isotope": "17O", "quadrupole_coupling_size_MHz": 7.38, "highest_NQR_line_MHz": 2.2}, "S": {"Vzz_1e21_V_per_m2": -1.34, "asymmetry": 0.96, "isotope": "33S", "quadrupole_coupling_size_MHz": 2.24, "highest_NQR_line_MHz": 1.28}, "Br": {"Vzz_1e21_V_per_m2": 76.5, "asymmetry": 0.04, "Vzz_axis": "towards a neighbouring C", "isotope": "79Br", "quadrupole_coupling_size_MHz": 571, "highest_NQR_line_MHz": 286}}}, "structure": {"cell": {"a": 6.123, "b": 9.115, "c": 10.342, "alpha": 92.66, "beta": 94.6, "gamma": 102.33}, "sites": [["C", "2i", 0.0157, 0.2019, 0.3138], ["C", "2i", 0.0256, 0.2445, 0.0795], ["C", "2i", 0.0906, 0.7605, 0.0561], ["C", "2i", 0.132, 0.7977, 0.8151], ["C", "2i", 0.2911, 0.7872, 0.5487], ["C", "2i", 0.2814, 0.6837, 0.058], ["C", "2i", 0.3271, 0.8414, 0.4147], ["C", "2i", 0.3199, 0.7086, 0.8202], ["C", "2i", 0.3273, 0.6278, 0.5571], ["C", "2i", 0.3804, 0.6586, 0.9516], ["H", "2i", 0.0317, 0.2911, 0.8787], ["H", "2i", 0.1168, 0.3603, 0.1083], ["H", "2i", 0.1478, 0.1737, 0.0824], ["H", "2i", 0.1514, 0.8775, 0.0956], ["H", "2i", 0.2119, 0.7664, 0.3423], ["H", "2i", 0.2293, 0.5528, 0.4778], ["H", "2i", 0.2973, 0.9548, 0.4094], ["H", "2i", 0.3455, 0.6495, 0.15], ["H", "2i", 0.4029, 0.8637, 0.6216], ["H", "2i", 0.4737, 0.7732, 0.7859], ["H", "2i", 0.499, 0.8417, 0.3936], ["H", "2i", 0.506, 0.6309, 0.5554], ["H", "2i", 0.4776, 0.3949, 0.0433], ["O", "2i", 0.0038, 0.4949, 0.6949], ["O", "2i", 0.0612, 0.7924, 0.5695], ["O", "2i", 0.2094, 0.1921, 0.3106], ["O", "2i", 0.3823, 0.439, 0.7354], ["S", "2i", 0.2463, 0.546, 0.7038], ["Br", "2i", 0.2887, 0.0152, 0.8468]], "relaxed_in": "r²SCAN+rVV10", "starting_structure": "a measured one from the Crystallography Open Database"}, "ground_state": {"method": "r²SCAN+rVV10", "program": "dft", "energy_above_hull_meV_per_atom": 228, "magnetic_order": "none"}, "notes_on_the_results": {"notes": ["By Löwdin's projections, Br's p orbital along the axis of Vzz holds 1.20 electrons, and the two across it 1.95 each on average. These counts move charge from anions to cations, so they compare only between sites with like neighbours, and to about 0.03 electron. In our tests such counts followed large changes of a gradient, but not always those of about 10%.", "Where the asymmetry is near 1, Vzz's sign and axis say little."]}, "run_times": {"this_property": ["r²SCAN+rVV10 single point with electric field gradients (58 atoms, 72 k-points): 23 s on 16 vCPUs (Intel Xeon).", "r²SCAN+rVV10 single point (58 atoms, 72 k-points): 54 s on 16 vCPUs (Intel Xeon).", "Together these used 21 vCPU-minutes."]}}